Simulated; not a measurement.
{"material": "amorphous SiO₂/largely crystalline HfO₂ with an oxide layer of Ga", "family": "dipole layers between amorphous silica and largely crystalline hafnia", "design": {"dopant": "Ga", "codopant": null, "share": 50}, "added_cations_1e14_per_cm2": {"Ga": 7.26}, "method": "Learned potentials made this structure. NEP89 quenched the two films, and PET-MAD relaxed them, and then, with every mass set to 25 u, melted the middle of the stack at 5000 K, held it at 3200 K for 4.5 ps, cooled it to 1400 K in 9 ps and then to 100 K, and relaxed it. r²SCAN at 500 eV (PAW, Γ point, dipole correction) then relaxed it for up to 12 steps, towards 0.12 eV/Å. Atoms tagged 0 stayed where the potentials put them, and those tagged 2 moved as one body. The undoped stacks' and crystalline oxides' values were calculated beforehand in the DFT code, with the same PAW files. A threshold shift is the vacuum step of a blank, which is the same stack with a layer of HfO₂, less this stack's.", "check_against_measurements": "This method missed its check: for six elements, differences between mean shifts were 0.32 V off, where 0.25 was allowed and predicting no change gives 0.44. That supports a large change's direction, and not its size. The other quantities are unchecked. No measured shift was compared for Ga.", "limits": "There is no silicon channel, gate metal or fixed charge, and the layer was put at the interface by hand. The potentials have no explicit long-range electrostatics. PET-MAD's energies favour large dipoles more than r²SCAN's do, so it probably exaggerates differences between layers. The slab's free faces can set its gap. The melt's height is fixed by an assumed volume for each oxide, which the added thickness mostly repeats.", "note": "This is one small glass. Its step scatters from glass to glass by 0.6 to 1.2 V, depending on the layer, so only the mean of many is a prediction. A state's shares are as the DFT code divides it among the atoms, and another division would give other shares.", "zero_of_the_shifts": "The blank only adds HfO₂ to HfO₂, which should shift nothing, yet its vacuum step lies 0.26 ± 0.05 V from that of the stack with no layer, for an unknown cause. So the zero of these shifts is unsure by about that much, and those from the blank were mostly more negative than the measured ones.", "threshold_shift_of_all_cells_V": {"mean": 0.137, "standard_error": 0.067, "cells": 128, "mean_from_the_stack_with_no_layer": 0.402}, "r2SCAN": {"vacuum_step_hafnia_less_silica_eV": -1.701, "slab_gap_eV": 3.918, "highest_filled_state_shares": {"O": 0.95, "Si": 0.03, "Hf": 0.0, "Ga": 0.01}, "lowest_empty_state_shares": {"O": 0.59, "Si": 0.04, "Hf": 0.1, "Ga": 0.27}, "threshold_shift_V": 0.116, "largest_force_left_eV_per_angstrom": 0.115, "dopants": {"Ga": {"effective_coordination_number": 3.86, "oxygen_bond_angstrom": 1.852, "share_of_its_oxygens_on_Si": 0.42, "share_of_its_oxygens_on_Hf": 0.5}}, "Si_O_Si_bridges": 42, "oxygens_on_one_Si": 12, "O_O_bonds": 0}, "structure_from_the_learned_potentials": {"cell_angstrom": [10.5, 10.5, 29.0], "elements": "O O Si O O O O Si O O O Si O O O Si O Si Si O O O O O O O Si O Si Si O O O Si O O Si O Si O Si O O O O Si O O Si O Si O O O O Si O O Si O O Si Si O O Si Si O Si Si O O O Hf O Hf O Hf Hf Hf Hf Hf O O O O O Hf O O O O O O O Hf O Hf O Hf O Hf O O Hf O Hf O Hf O O O Hf O O O O Hf O O O O O Hf O Hf Hf O O O Hf O Hf O O O O Hf O Hf O O O O O O Ga O O Ga Ga O Ga O O O O O Ga Ga Ga O O Ga", "tags": "01110110011110011111010011011001010100000110011000001100011110110000110111122212122222121112121122212221112212111122212212121121121111112222212111111111111111111111", "positions_angstrom": [[8.967, 6.445, 8.523], [1.291, 9.798, 13.363], [2.783, 3.212, 12.24], [4.431, 6.966, 9.987], [9.405, 0.626, 8.409], [8.191, 6.292, 12.835], [9.3, 5.028, 10.701], [9.169, 3.607, 6.654], [5.308, 5.463, 5.696], [4.973, 10.248, 15.001], [7.724, 7.472, 10.63], [8.768, 4.895, 12.218], [4.157, 8.426, 12.08], [7.286, 8.563, 8.287], [1.901, 3.538, 7.936], [0.404, 3.742, 14.308], [8.728, 2.146, 10.509], [2.103, 4.37, 9.358], [9.224, 0.637, 10.029], [2.909, 9.383, 9.979], [4.008, 9.13, 7.776], [3.748, 4.58, 9.375], [6.119, 5.39, 8.128], [0.86, 5.498, 9.197], [3.521, 1.884, 11.607], [7.91, 10.247, 10.554], [3.455, 10.267, 8.772], [7.483, 1.203, 12.645], [3.418, 8.012, 10.729], [6.698, 5.622, 6.576], [3.082, 10.198, 5.614], [0.073, 0.224, 10.81], [2.336, 0.606, 7.948], [8.176, 7.758, 12.153], [7.866, 4.524, 6.229], [1.662, 3.13, 13.45], [9.377, 0.523, 6.783], [7.292, 7.122, 6.221], [1.704, 3.716, 6.334], [3.676, 7.601, 5.481], [1.979, 0.696, 6.353], [0.351, 1.513, 19.643], [7.202, 8.919, 12.747], [3.804, 6.419, 7.66], [4.608, 0.813, 9.294], [4.341, 4.114, 14.688], [5.446, 0.06, 11.615], [8.884, 2.026, 6.33], [8.414, 7.812, 9.198], [9.402, 3.874, 8.24], [4.685, 5.792, 8.851], [0.396, 0.261, 6.205], [1.984, 3.827, 10.921], [4.013, 3.955, 13.076], [2.661, 4.949, 5.771], [9.754, 5.168, 9.144], [0.123, 4.007, 5.972], [9.916, 4.324, 13.179], [7.004, 10.3, 11.923], [5.66, 5.02, 14.972], [7.566, 3.832, 12.262], [7.172, 8.71, 6.653], [7.481, 2.418, 11.52], [6.042, 2.437, 10.75], [8.358, 9.813, 6.284], [4.127, 9.036, 6.16], [3.829, 6.07, 6.078], [2.122, 2.226, 5.777], [6.585, 6.083, 15.764], [4.85, 1.338, 10.821], [5.762, 9.239, 5.987], [9.814, 8.557, 9.497], [7.412, 4.223, 19.797], [7.457, 2.871, 17.938], [10.315, 2.638, 15.344], [3.884, 9.23, 21.985], [0.382, 5.348, 23.465], [2.131, 1.393, 23.088], [2.253, 6.599, 15.729], [7.379, 3.986, 21.995], [5.681, 5.427, 19.299], [2.132, 6.645, 23.093], [9.122, 5.396, 21.513], [7.384, 7.793, 23.519], [9.12, 0.145, 21.502], [0.382, 7.791, 23.515], [3.881, 9.494, 19.854], [0.381, 3.982, 21.99], [7.389, 9.489, 19.831], [2.112, 9.218, 18.062], [5.639, 9.068, 18.04], [5.634, 8.115, 21.704], [4.432, 2.715, 15.535], [2.13, 5.395, 21.509], [9.155, 4.038, 17.904], [0.352, 8.144, 18.288], [7.379, 2.54, 23.517], [7.381, 9.231, 21.985], [9.128, 2.869, 21.701], [9.142, 5.499, 19.397], [9.131, 8.115, 21.701], [0.38, 9.23, 21.986], [7.376, 0.098, 23.459], [0.376, 4.214, 19.798], [7.412, 8.086, 18.198], [0.34, 6.768, 19.748], [9.127, 1.395, 23.087], [5.63, 2.869, 21.703], [2.126, 0.306, 19.382], [5.633, 5.397, 21.511], [3.866, 1.499, 19.665], [1.841, 7.731, 11.339], [0.44, 2.848, 18.15], [9.163, 10.171, 15.026], [3.883, 0.096, 23.458], [2.133, 2.866, 21.698], [0.382, 2.539, 23.51], [9.128, 0.294, 19.354], [5.629, 0.146, 21.499], [3.882, 7.79, 23.515], [7.413, 6.767, 19.66], [2.132, 8.116, 21.701], [3.942, 6.664, 19.273], [5.633, 6.644, 23.098], [3.866, 7.582, 16.655], [3.826, 2.8, 18.134], [5.629, 1.391, 23.088], [0.266, 7.689, 15.416], [3.903, 4.214, 19.801], [0.373, 0.098, 23.458], [5.586, 0.208, 19.35], [9.1, 9.277, 17.963], [2.141, 5.538, 19.356], [9.246, 6.783, 17.671], [3.154, 4.938, 15.384], [0.332, 9.51, 19.855], [7.378, 5.349, 23.475], [9.13, 6.646, 23.097], [3.878, 2.538, 23.517], [3.882, 3.982, 21.992], [2.128, 0.143, 21.505], [2.147, 4.065, 17.949], [3.881, 5.348, 23.467], [5.65, 3.856, 17.948], [7.359, 1.462, 19.333], [1.621, 6.627, 17.645], [3.836, 8.286, 18.337], [3.213, 7.773, 14.412], [0.594, 5.097, 15.297], [2.651, 8.75, 13.012], [9.667, 6.206, 15.87], [6.378, 6.292, 17.432], [0.358, 8.916, 10.964], [5.268, 1.284, 17.63], [9.701, 8.35, 12.445], [7.31, 1.966, 16.028], [6.417, 7.619, 15.284], [9.35, 1.498, 17.604], [9.064, 1.306, 15.677], [10.324, 9.127, 14.171], [4.808, 8.496, 15.31], [8.075, 5.514, 15.518], [2.101, 1.592, 17.772], [5.557, 1.24, 15.762]]}, "structure_after_r2SCAN": {"cell_angstrom": [10.5, 10.5, 29.0], "elements": "O O Si O O O O Si O O O Si O O O Si O Si Si O O O O O O O Si O Si Si O O O Si O O Si O Si O Si O O O O Si O O Si O Si O O O O Si O O Si O O Si Si O O Si Si O Si Si O O O Hf O Hf O Hf Hf Hf Hf Hf O O O O O Hf O O O O O O O Hf O Hf O Hf O Hf O O Hf O Hf O Hf O O O Hf O O O O Hf O O O O O Hf O Hf Hf O O O Hf O Hf O O O O Hf O Hf O O O O O O Ga O O Ga Ga O Ga O O O O O Ga Ga Ga O O Ga", "tags": "01110110011110011111010011011001010100000110011000001100011110110000110111122212122222121112121122212221112212111122212212121121121111112222212111111111111111111111", "positions_angstrom": [[8.967, 6.445, 8.523], [1.421, 9.649, 13.639], [2.683, 2.935, 12.103], [4.462, 6.987, 9.969], [9.405, 0.626, 8.409], [8.371, 6.216, 12.844], [9.33, 4.988, 10.693], [9.169, 3.607, 6.654], [5.308, 5.463, 5.696], [4.834, 9.73, 14.731], [7.767, 7.414, 10.635], [8.76, 4.774, 12.177], [4.2, 8.431, 12.053], [7.286, 8.563, 8.287], [1.901, 3.538, 7.936], [0.322, 3.333, 14.141], [8.703, 2.101, 10.517], [2.087, 4.35, 9.344], [9.255, 0.612, 10.028], [2.906, 9.381, 9.974], [4.008, 9.13, 7.776], [3.718, 4.616, 9.415], [6.119, 5.39, 8.128], [0.86, 5.498, 9.197], [3.435, 1.602, 11.542], [7.971, 10.186, 10.558], [3.455, 10.267, 8.772], [7.498, 1.156, 12.645], [3.432, 8.009, 10.72], [6.698, 5.622, 6.576], [3.082, 10.198, 5.614], [0.11, 0.187, 10.807], [2.336, 0.606, 7.948], [8.28, 7.681, 12.138], [7.866, 4.524, 6.229], [1.569, 2.744, 13.288], [9.377, 0.523, 6.783], [7.292, 7.122, 6.221], [1.704, 3.716, 6.334], [3.676, 7.601, 5.481], [1.979, 0.696, 6.353], [0.279, 0.901, 19.308], [7.302, 8.84, 12.738], [3.804, 6.419, 7.66], [4.608, 0.813, 9.294], [4.278, 3.67, 14.503], [5.518, -0.042, 11.598], [8.884, 2.026, 6.33], [8.414, 7.812, 9.198], [9.402, 3.874, 8.24], [4.685, 5.792, 8.851], [0.396, 0.261, 6.205], [1.93, 3.631, 10.818], [3.897, 3.694, 12.908], [2.661, 4.949, 5.771], [9.754, 5.168, 9.144], [0.123, 4.007, 5.972], [9.798, 3.913, 13.047], [7.075, 10.224, 11.922], [5.625, 4.535, 14.723], [7.448, 3.848, 12.141], [7.172, 8.71, 6.653], [7.441, 2.374, 11.508], [5.981, 2.36, 10.796], [8.358, 9.813, 6.284], [4.127, 9.036, 6.16], [3.829, 6.07, 6.078], [2.122, 2.226, 5.777], [6.569, 5.563, 15.512], [4.849, 1.212, 10.834], [5.762, 9.239, 5.987], [9.823, 8.563, 9.435], [7.331, 3.602, 19.494], [7.364, 2.295, 17.695], [10.271, 2.23, 15.213], [3.816, 8.592, 21.669], [0.314, 4.71, 23.149], [2.063, 0.755, 22.772], [2.229, 6.133, 15.464], [7.311, 3.348, 21.679], [5.609, 4.836, 19.003], [2.064, 6.007, 22.777], [9.054, 4.758, 21.198], [7.316, 7.155, 23.204], [9.052, -0.493, 21.186], [0.314, 7.153, 23.2], [3.817, 8.878, 19.555], [0.313, 3.344, 21.674], [7.328, 8.872, 19.532], [2.055, 8.646, 17.752], [5.59, 8.5, 17.734], [5.566, 7.477, 21.388], [4.365, 2.207, 15.229], [2.063, 4.757, 21.194], [9.062, 3.47, 17.616], [0.299, 7.561, 17.971], [7.311, 1.902, 23.202], [7.313, 8.593, 21.669], [9.06, 2.231, 21.386], [9.076, 4.908, 19.095], [9.063, 7.477, 21.385], [0.312, 8.592, 21.671], [7.308, -0.54, 23.144], [0.306, 3.598, 19.487], [7.356, 7.506, 17.915], [0.271, 6.158, 19.432], [9.059, 0.757, 22.772], [5.562, 2.231, 21.388], [2.048, -0.281, 19.062], [5.565, 4.759, 21.196], [3.799, 0.883, 19.341], [1.871, 7.707, 11.307], [0.359, 2.264, 17.819], [9.083, 9.771, 14.805], [3.815, -0.542, 23.142], [2.065, 2.228, 21.383], [0.314, 1.901, 23.195], [9.057, -0.304, 19.049], [5.561, -0.492, 21.184], [3.814, 7.152, 23.2], [7.349, 6.161, 19.37], [2.064, 7.478, 21.385], [3.888, 6.062, 18.986], [5.565, 6.006, 22.782], [3.85, 7.05, 16.383], [3.743, 2.213, 17.826], [5.561, 0.753, 22.772], [0.237, 7.294, 15.318], [3.822, 3.597, 19.495], [0.305, -0.54, 23.142], [5.524, -0.382, 19.039], [9.035, 8.706, 17.654], [2.068, 4.93, 19.048], [9.176, 6.218, 17.391], [3.126, 4.444, 15.298], [0.268, 8.898, 19.544], [7.31, 4.711, 23.16], [9.062, 6.008, 22.781], [3.81, 1.9, 23.202], [3.814, 3.344, 21.676], [2.061, -0.495, 21.189], [2.06, 3.473, 17.646], [3.813, 4.71, 23.151], [5.561, 3.287, 17.652], [7.276, 0.848, 19.063], [1.627, 6.075, 17.382], [3.777, 7.693, 18.07], [3.217, 7.254, 14.118], [0.557, 4.701, 15.065], [2.763, 8.682, 13.086], [9.608, 5.775, 15.586], [6.328, 5.71, 17.162], [0.424, 8.87, 10.855], [5.234, 0.727, 17.323], [9.819, 8.248, 12.353], [7.206, 1.509, 15.726], [6.443, 7.128, 15.088], [9.218, 0.948, 17.33], [8.954, 0.91, 15.406], [10.414, 8.817, 14.134], [4.815, 7.966, 15.069], [8.054, 5.005, 15.228], [2.029, 1.003, 17.46], [5.482, 0.733, 15.453]]}, "run_times": ["melt and quench of 2 cells with the learned potential PET-MAD, 64 runs (164 atoms): 2,658 to 6,344 s each on 4 vCPUs (AMD EPYC, Intel Xeon).", "r²SCAN relaxation, 128 runs (164 atoms): 89 to 1,094 s each on 16 vCPUs (AMD EPYC, Intel Xeon).", "HSE06 single point, 4 runs (164 atoms): 358 to 728 s each on 16 vCPUs (AMD EPYC, Intel Xeon)."]}